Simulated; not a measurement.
{"formula": "Sc5Ru4Ga", "space_group": "P4/mmm", "property": "optical response and colour of a metal", "method": {"name": "r²SCAN", "program": "dft", "known_error": "In our tests on 21 metals, its reflectance near 633 nm missed the measured one by 4 percentage points in the median, but by 19 to 28 in copper, TiN and AuAl₂, and in an earlier test by 38 in VN."}, "notes": ["The spectrum is that of independent particles, without local fields or spin–orbit coupling. The free electrons' damping isn't calculated, but taken as 0.1 eV. The transitions between bands are smeared by 0.1 eV, and their lifetimes, which would smooth peaks and dips, are left out.", "A reflectance is a flat surface's at normal incidence, and the colour is that of its mirror reflection in daylight. They and ε are means over polarisations. The film is free-standing and has that mean ε, and the sunlight is AM1.5G. The sphere is far smaller than the wavelength, and a value for a range is a mean over photon energy. The dip is the lowest clear local minimum from 390 to 750 nm, and its place is only rough.", "The lowest plasmon is taken as the first energy at which ε₁ rises through zero with an ε₂ under 2, or under 5 if that zero is sharp. The strongest peak of energy loss can lie far higher. Over 8 eV ε₁ often grazes zero, so the plasmon can be many eV wide, and another zero could have counted. Its energy hasn't been tested against measurement."], "values": {"unscreened_plasma_energy_of_free_electrons_eV": 5.86, "least_unscreened_plasma_energy_over_polarisations_eV": 4.64, "polarisation_of_plasmon_and_onset": "across c", "lowest_plasmon_eV": 11.88, "interband_onset_eV": null, "reflectance_percent": {"450 nm": 41, "550 nm": 45, "633 nm": 41, "650 nm": 40}, "permittivity_at_633_nm": {"ε1": 6.1, "ε2": 12}, "dip_in_reflectance": {"wavelength_nm": 670, "reflectance_percent": 39}, "interband_ε2": {"0.5 eV": 67, "0.75 eV": 18, "1 eV": 7.8, "1.25 eV": 7.5, "1.5 eV": 11, "2 eV": 13, "3 eV": 14, "5 eV": 12}, "colour_CIELAB": {"L*": 72, "a*": -4, "b*": 3, "C*": 5}, "sunlight_absorbed_by_an_opaque_piece_percent": 43, "daylight_through_a_10_nm_film_percent": 30, "width_of_hyperbolic_range_eV": 0.0, "absorption_of_a_small_sphere_in_water_um2_per_um3": {"400 to 700 nm": 13, "700 to 1350 nm": 9.5}, "mean_interband_ε2_from_800_to_2500_nm": 17}, "structure": {"cell": {"a": 3.23, "c": 16.091}, "sites": [["Sc", "1a", 0, 0, 0], ["Sc", "2g", 0, 0, 0.1955], ["Sc", "2g", 0, 0, 0.3884], ["Ru", "2h", 0.5, 0.5, 0.0998], ["Ru", "2h", 0.5, 0.5, 0.299], ["Ga", "1d", 0.5, 0.5, 0.5]], "relaxed_in": "r²SCAN", "starting_structure": "a calculated one from the Alexandria database"}, "ground_state": {"method": "r²SCAN", "program": "dft", "energy_above_hull_meV_per_atom": 18, "magnetic_order": "none"}, "notes_on_the_results": {"notes": ["The free electrons' plasma energy is 5.86 eV (6.4 across c and 4.6 along c). The plasmon is given for light polarised across c, where the crystal conducts best. That polarisation's ε₁ first rises through zero at 1.59 eV, but with an ε₂ of 7.4 that is too damped to count as a plasmon. The lowest zero that is sharp, or has little loss, is the plasmon at 11.88 eV.", "Up to 8 eV, the mean ε₂ of the transitions between bands has a local peak of 20 at 3.8 eV. For light polarised across c, the ε₂ of the transitions between bands is already over 1 at 0.3 eV, the lowest energy that is looked at, so no onset is given. A clear window, in which it stays under 1 just above the plasmon, is looked for only where the plasmon lies under 5 eV.", "Between 0.5 and 5 eV, a small sphere of it in water absorbs with its most prominent peak at 1.50 eV, where its cross-section for each volume is 18 μm² per μm³ and ε is −3.3 + 6.8i for the polarisation that absorbs most. By 5 eV that cross-section has risen further, to 42. The sphere's plasmon needs ε₁ near −3.5 and a small ε₂.", "From 1.60 eV to 1.87 eV, ε₁ is negative for one polarisation and positive for another, and that is the widest of several such stretches. But to count as hyperbolic it has to be larger in size than ε₂ in both, and no such range is 0.05 eV wide. Within that stretch it comes nearest at 1.71 eV, where ε is 3.2 + 8.4i across c and −4.9 + 12i along c."]}, "run_times": {"this_property": ["r²SCAN single point with independent-particle optics (10 atoms, 392 k-points, 164 bands, k·p interpolation between the k-points): 2.0 min on 4 vCPUs (AMD EPYC)."]}}